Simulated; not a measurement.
{"formula": "RuAsTe", "space_group": "P2_1/c", "property": "effective masses", "method": {"name": "r²SCAN without spin–orbit coupling or phonons, as the bare bands' conductivity masses, averaged over each edge's carriers at 300 K", "program": "The DFT code and BoltzTraP2 26.3.1", "known_error": "We have no test on the edges of a gap that may lie between d levels, whose masses depend strongly on the functional."}, "notes": ["A carrier's mass is the harmonic mean over directions.", "The distance to the next band is the least at one k-point, among the states within 0.1 eV of the edge.", "Spin–orbit coupling on its heavy atoms can change the masses markedly.", "Coordinates of k are in the reciprocal axes of the conventional cell."], "caution": "The crystal's structure or ground state is in some doubt; see the notes after the results.", "values": {"electron_mass_mₑ": 0.72, "electron_masses_by_direction_mₑ": {"along b": 0.52, "at 31° from a": 0.57, "at 31° from the normal to the ab plane": 1.9}, "electron_density_of_states_mass_mₑ": 1.8, "effective_density_of_conduction_states_at_300_K_per_cm3": 6.2e+19, "conduction_bottom_at": "zone-boundary point k = (0.5, 0.5, −0.5)", "distance_to_the_next_conduction_band_eV": 0.0, "hole_mass_mₑ": 0.85, "hole_masses_by_direction_mₑ": {"at 6° from a": 0.68, "along b": 0.74, "at 6° from the normal to the ab plane": 1.4}, "hole_density_of_states_mass_mₑ": 0.99, "effective_density_of_valence_states_at_300_K_per_cm3": 2.5e+19, "valence_top_at": "zone-boundary point k = (0.5, 0, 0)", "distance_to_the_next_valence_band_eV": 0.0}, "structure": {"cell": {"a": 6.396, "b": 6.327, "c": 6.439, "beta": 113.39}, "sites": [["Ru", "4e", 0.215, 0.009, 0.2056], ["As", "4e", 0.1462, 0.1436, 0.8309], ["Te", "4e", 0.344, 0.6247, 0.134]], "relaxed_in": "r²SCAN", "starting_structure": "a calculated one from the Materials Project"}, "ground_state": {"method": "r²SCAN", "program": "dft", "energy_above_hull_meV_per_atom": 0, "magnetic_order": "none"}, "notes_on_the_results": {"notes": ["Two bands meet at the conduction bottom.", "The remaining notes are on the crystal's structure and ground state.", "Without spin–orbit coupling, a narrow gap in r²SCAN of a compound of Sb, Te, Hg or Tl can be too wide as well as too narrow."]}, "run_times": {"this_property": ["r²SCAN single point with band energies, 5 runs (12 atoms, 40 k-points): from 10 s (bands at 75 k-points) to 24 s (bands at 320 k-points) on 16 vCPUs (AMD EPYC), summing to 81 s.", "r²SCAN single point with band energies, 2 runs (12 atoms, 40 k-points): 9 s (bands at 1 k-point) and 14 s (bands at 54 k-points) on 4 vCPUs (AMD EPYC).", "BoltzTraP2, band interpolation and Boltzmann transport (12 atoms, 6 bands, 626 irreducible k-points): 29 s on 4 vCPUs (AMD EPYC).", "Together these used 25 vCPU-minutes."]}}